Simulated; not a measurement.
{"step": "CHCCCH* → CHCCC* + H*", "face": "Ru(10-15)", "about": "Part of a network of reactions for the thermal atomic layer deposition of Ru on itself. The slab was cut from the crystal at rev-vdW-DF2's lattice (a = 2.711, c = 4.276 Å), and is 7.2 Å thick, with its lowest 50% of atoms held. It has narrow (0001) terraces, between steps of both close-packed sorts. In rev-vdW-DF2's tests of this slab with Cl, CO and an adatom, a finer k-mesh than the energies' moved an energy of adsorption by up to 0.01 eV (0.6%), a wider cell (where the site was the same) by 0.01 eV (0.6%), and more held layers by 0.13 eV (7.0%), where the percentages are of those energies' mean size.", "method": "Plane-wave PAW DFT in our DFT code. rev-vdW-DF2 made the structures and vibrations, from starts that learned potentials proposed, and r²SCAN+rVV10, optB88-vdW and RPBE are single points on those structures. optB88-vdW is close kin to rev-vdW-DF2, so their agreement shows little, and RPBE has no dispersion, so it binds large fragments too weakly. A star marks what is adsorbed. Each fragment is alone in its cell on a clean face, where a film that grows is crowded and rough. Energies are electronic, with no zero-point energy unless they say so. The slab is Ru80, with its lowest 40 atoms held, in a cell of 1.35 nm² by 22.5 Å, with a dipole correction. Its k-mesh is 2×2 shifted for structures and 3×3 for energies, which are extrapolated from a Gaussian smearing of 0.2 eV. Each energy had a search for lower electronic states. rev-vdW-DF2's also tested for a magnet, and the other methods have spin only where it found one. Wavenumbers are with the slab held still, so by the reduced mass the stretch of a bond to one of its atoms is too low, by up to about half where that atom is much the lighter. Reactants and products are each at their lowest found, and apart, from runs that aren't among those timed here. Free molecules and solids were relaxed in rev-vdW-DF2 too, in cells and meshes of their own, and each method has one cutoff for them and the slab. Atoms count as bonded within 1.22 times the sum of their covalent radii plus 0.1 Å, and hollows of different stacking aren't told apart.", "search": "The learned potential PET-MAD began 18 scans and 40 guesses with the bonds half made, and refined the lowest, which it also tried at 24 other places. Another learned potential climbed from 32 copies of the lowest tops. DFT tried 4 of the lowest paths, and a lower one may exist. Moves between sites and conformers are taken to be faster than the step. One calculator jumped between all these structures, which is the likely cause of any warning on its trajectory's energy.", "known_errors": ["Against 15 barriers of small molecules on Ru, Rh, Ir and NiAl, derived from measurements (three are those of functionals that match molecular beams, one of them RPBE), the mean absolute error was 0.41 eV (46% of the mean size) in rev-vdW-DF2, 0.50 (55%) in r²SCAN+rVV10, 0.35 (39%) in optB88-vdW and 0.16 (18%) in RPBE. On average rev-vdW-DF2 put the 7 from the gas 0.56 eV (77%) too low, the 5 splittings on the surface 0.29 eV (31%) too low and the 3 recombinations 0.28 eV (22%) too high. In rev-vdW-DF2, 29 differences between them of over 0.2 eV (0.87 on average) were 58% off, and 86% had the right sign. So rev-vdW-DF2 missed our pass mark (0.2 eV and 25%, with differences under 50% off and 85% right in sign). RPBE met it. Trends between faces are barely tested. No measured case had a halogen, a precursor or a large ligand, or was on Mo or a silicide.", "A random 162 steps were searched again on PET-MAD alone, about three times as hard and from another seed. In rev-vdW-DF2 its top was over 0.1 eV lower (about 14% of a typical barrier) in 24, and that much higher in 11. Only 10 of the lower ones were converged saddles that lead to the products, and those were at most 0.5 eV lower.", "As a test of the program alone, VASP made r²SCAN+rVV10 single points on the same structures for 1099 steps of smaller fragments without spin. Its barriers differed from our DFT code's by a mean 0.004 eV (0.6% of their mean size), and by at most 0.03."], "outcome": "The top is a saddle that was converged on DFT's forces, with a negative curvature along its mode. DFT relaxations from its two sides gave the structures before and after it. Those could stop at 0.05 eV/Å, so either may be a shelf and no true minimum.", "top_above_the_reactants_eV": {"rev-vdW-DF2": 0.77, "r²SCAN+rVV10": 0.78, "optB88-vdW": 0.86, "RPBE": 0.85, "range": "0.09 eV, 11% of their mean size (0.09 eV without RPBE)"}, "top_above_the_free_molecule_eV": {"rev-vdW-DF2": -4.19, "r²SCAN+rVV10": -4.61, "optB88-vdW": -3.78, "RPBE": -2.8, "range": "1.81 eV, 47% of their mean size (0.83 eV without RPBE)", "signs": "agree"}, "reaction_energy_eV": {"rev-vdW-DF2": -0.04, "r²SCAN+rVV10": -0.12, "optB88-vdW": 0.04, "RPBE": 0.04, "range": "0.16 eV, of values near zero (0.16 eV without RPBE)", "signs": "differ"}, "rates": {"about": "By transition-state theory, at kT/h over the highest in free energy of the top and the two sides, with no tunnelling, diffusion or count of equivalent paths. Where two fragments meet, a constant is per site, and is to be multiplied by both coverages. The adsorbate's atoms vibrate harmonically on a rigid slab, with imaginary modes and those under 50 cm⁻¹ raised to that, which understates the entropy of what is loosely bound.", "°C": [200, 300, 400], "forward": {"rev-vdW-DF2_zero_point_change_to_the_top_eV": -0.15, "rev-vdW-DF2_prefactor_over_the_top_at_300_°C_per_s": "1.7e+13", "log10_rate_constant_per_s": {"rev-vdW-DF2": [6.5, 7.8, 8.7], "r²SCAN+rVV10": [6.5, 7.7, 8.6], "optB88-vdW": [5.6, 7.0, 8.0], "RPBE": [5.7, 7.1, 8.1], "range": [0.9, 0.8, 0.7], "range_without_RPBE": [0.9, 0.8, 0.7]}}, "backward": {"rev-vdW-DF2_zero_point_change_to_the_top_eV": -0.02, "rev-vdW-DF2_prefactor_over_the_top_at_300_°C_per_s": "7.0e+12", "log10_rate_constant_per_s": {"rev-vdW-DF2": [4.4, 5.9, 7.0], "r²SCAN+rVV10": [3.5, 5.2, 6.3], "optB88-vdW": [4.4, 5.9, 7.0], "RPBE": [4.4, 5.9, 7.0], "range": [0.9, 0.7, 0.7], "range_without_RPBE": [0.9, 0.7, 0.7]}}, "from_the_gas": {"about": "Of an ideal gas that is trapped at every collision, and then either leaves or takes this step, on 15 sites a nm².", "collisions_per_site_and_s_at_10_Pa": [11000.0, 10000.0, 9600.0], "log10_chance_per_collision": {"rev-vdW-DF2": [0.0, 0.0, 0.0], "r²SCAN+rVV10": [0.0, 0.0, 0.0], "optB88-vdW": [0.0, 0.0, 0.0], "RPBE": [0.0, 0.0, 0.0], "range": [0.0, 0.0, 0.0], "range_without_RPBE": [0.0, 0.0, 0.0]}}}, "in_rev-vdW-DF2": {"apart": {"CHCCCH*": "C to 2 Ru (×4)", "CHCCC*": "C to 4 Ru; C to 2 Ru (×3)", "H*": "H to 2 Ru"}, "along_the_path": {"before": {"eV_against_the_top_on_the_structures_mesh": -0.78, "parting_C5–H6_Å": 1.11, "bonded": "C to 2 Ru (×4)"}, "top": {"eV_against_the_top_on_the_structures_mesh": 0.0, "parting_C5–H6_Å": 1.56, "bonded": "C to 2 Ru (×3); C to 3 Ru; H to 1 Ru"}, "after": {"eV_against_the_top_on_the_structures_mesh": -0.81, "parting_C5–H6_Å": 3.1, "bonded": "C to 2 Ru (×3); C to 4 Ru; H to 2 Ru"}}, "at_the_top": {"bonds_to_the_slab_Å": {"C1–Ru(s)": [2.1, 2.21], "C3–Ru(s)": [2.11, 2.23], "C4–Ru(s)": [2.17, 2.18], "C5–Ru(s)": [2.04, 2.06, 2.44], "H6–Ru(s)": [1.69]}, "own_bonds_Å": {"C1–H2": 1.1, "C1–C3": 1.39, "C3–C4": 1.37, "C4–C5": 1.4}, "bader_charge_e": -1.06, "bader_charges_e": {"C1": -0.22, "H2": 0.07, "C3": -0.28, "C4": -0.24, "C5": -0.34, "H6": -0.04}, "work_function_eV": {"clean": 4.87, "with_it": 4.8}, "d_band_centre_of_the_bonded_atoms_when_clean_eV": -1.44, "largest_move_of_a_slab_atom_Å": 0.11, "wavenumbers_cm-1": "833i 187 242 264 302 329 383 387 428 490 513 691 781 1000 1234 1614 1725 3018", "structure_Å": "C1 0.00 0.00 1.30; H2 0.04 -0.57 2.24; C3 1.02 0.82 0.84; C4 2.06 1.63 0.50; C5 3.32 2.23 0.46; H6 3.47 3.58 1.21; Ru(s) 0.58 -0.74 -0.69; Ru(s) -1.64 0.40 0.05; Ru(s) 0.31 2.04 -0.73; Ru(s) 2.65 0.86 -1.46; Ru(s) 4.55 3.80 -0.06; Ru(s) 4.94 1.13 -0.11"}}, "notes": ["No barrier was sought between the gas and its adsorbed state."], "run_times": ["a search for a fragment's poses with the learned potential PET-MAD (86 atoms): 498 s on 16 vCPUs (AMD EPYC).", "a search for a step's saddles with the learned potential PET-MAD (86 atoms): 554 s on 16 vCPUs (Intel Xeon).", "rev-vdW-DF2 search for a saddle and its ends in our DFT code, with the learned potential PET-MAD choosing the steps, 2 runs (86 atoms): 1,358 to 1,361 s each on 16 vCPUs (AMD EPYC, Intel Xeon).", "rev-vdW-DF2 relaxation of a slab in our DFT code (80 atoms): 45 s on 16 vCPUs (AMD EPYC).", "rev-vdW-DF2 single point on a slab in our DFT code, with a search for lower electronic states, 3 runs (80 to 86 atoms): 29 to 1,352 s each on 16 vCPUs (AMD EPYC, Intel Xeon).", "r²SCAN+rVV10 single point on a slab in our DFT code, with a search for lower electronic states, 2 runs (80 to 86 atoms): 156 to 477 s each on 16 vCPUs (AMD EPYC, Intel Xeon).", "optB88-vdW single point on a slab in our DFT code, with a search for lower electronic states, 2 runs (80 to 86 atoms): 54 to 81 s each on 16 vCPUs (AMD EPYC).", "RPBE single point on a slab in our DFT code, with a search for lower electronic states, 2 runs (80 to 86 atoms): 37 to 44 s each on 16 vCPUs (AMD EPYC).", "searches for saddles and their ends with a learned potential, and not DFT (86 atoms): 27 s on one shared H100.", "rev-vdW-DF2 force constants of an adsorbate by finite differences in our DFT code (86 atoms): 697 s on 16 vCPUs (AMD EPYC)."]}